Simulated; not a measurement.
{"formula": "Ag5(PO4)Se", "space_group": "P4/nmm", "property": "band gap", "method": {"name": "HSE06, without phonons or spin–orbit coupling, but for the values that name the coupling", "program": "dft", "known_error": "In our tests on 80 compounds of Cu or Ag, HSE06 missed the measured gap by 0.35 eV on average, and was usually too narrow."}, "structure": {"origin_choice": 2, "cell": {"a": 6.872, "c": 7.29}, "sites": [["Ag", "2c", 0.25, 0.25, 0.0308], ["Ag", "8j", 0.032, 0.032, 0.3053], ["P", "2a", 0.75, 0.25, 0], ["O", "8i", 0.25, 0.5656, 0.8775], ["Se", "2c", 0.25, 0.25, 0.5082]], "relaxed_in": "r²SCAN", "starting_structure": "a calculated one from the Materials Project"}, "values": {"band_gap_eV": 1.35, "gap_type": "indirect", "valence_top_at": "M", "conduction_bottom_at": "Γ", "least_direct_gap_eV": 1.71, "least_direct_gap_at": "Γ", "band_gap_with_spin_orbit_eV": 1.34}, "ground_state": {"method": "r²SCAN", "program": "dft", "energy_above_hull_meV_per_atom": 0, "band_gap_eV": 0.62, "magnetic_order": "none"}, "notes_on_the_results": {"notes": ["The gap with spin–orbit coupling is HSE06's, less the 0.01 eV that the coupling takes from the gap in r²SCAN on this structure."]}, "run_times": {"this_property": ["HSE06 single point with band energies (22 atoms, 54 k-points, bands at 1 k-point): 59 s on 16 vCPUs (AMD EPYC).", "r²SCAN+SOC single point with band energies (22 atoms, 48 k-points, with a search for the band edges over many further k-points): 27 s on 16 vCPUs (AMD EPYC).", "Together these used 23 vCPU-minutes.", "Of these, the runs added for a study of the band edges with spin–orbit coupling (methods run: r²SCAN+SOC) used 7.2 vCPU-minutes.", "A calculation may also rest on runs that weren't added for it."]}}